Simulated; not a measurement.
{"formula": "RuSe2", "space_group": "Pa-3", "property": "the gap in a hybrid that is tuned to an exact condition in this crystal", "method": {"name": "an optimally tuned hybrid, starting from the crystal as relaxed in r²SCAN", "program": "Our DFT code; Quantum ESPRESSO 7.5 and the patched development version 8.0dev_s227 for the tuning; Wannier90 4.0.3", "run_in": "an optimally tuned hybrid with spin–orbit coupling", "in_general": "It is a PBE-based variant of Wing et al.'s hybrid (arXiv:2012.03278). Exact exchange has a share 1/ε∞ at long range. At short range it is tuned until removing an electron from a valence Wannier function costs its level's depth. Elements beyond Ni bring spin–orbit coupling. On 16 simple solids' measured cells, ours missed measured gaps by 0.13 eV on average, 0.4 at worst, allowing for omitted zero-point motion. Quantum ESPRESSO gives the energies, Wannier90 the function, pydefect the images' term and our DFT code the bands. Our own scripts find the share and the function's level and spread, and take spin–orbit coupling and off-mesh edges from a simpler hybrid.", "caveats": ["With r²SCAN's permittivity in place of a hybrid's, this version's gaps lay 0.1 eV under the published method's on average in 16 solids, and 0.3 eV under at most."]}, "notes": ["The crystal as relaxed in r²SCAN was calculated, with no atom moved, in a hybrid based on PBE whose share of exact exchange changes smoothly with the distance between electrons, from one value to another, and is half-way at 1.3 Å. That distance, set by a range parameter of 0.2 per bohr, is held fixed. Quantum ESPRESSO and Wannier90 tuned the share, and our DFT code gave the bands."], "caution": "Some of these results are doubtful; see the notes after them.", "values": {"band_gap_by_the_optimally_tuned_hybrid_in_eV": 0.68, "excess_of_the_least_direct_gap_over_the_band_gap_by_the_optimally_tuned_hybrid_in_eV": 0.26, "tuned_share_of_exact_exchange_at_short_range_in_%": 5.3, "spread_of_the_Wannier_function_that_it's_tuned_on_in_Å²": 2.08}, "structure": {"cell": {"a": 5.971}, "sites": [["Ru", "4a", 0, 0, 0], ["Se", "8c", 0.3803, 0.3803, 0.3803]], "relaxed_in": "r²SCAN", "starting_structure": "a measured one from the Crystallography Open Database"}, "notes_on_the_results": {"notes": ["At long range the share is 6.1%, the inverse of the electronic permittivity, which by perturbation theory in r²SCAN is 16.4.", "The share at short range was tuned on a Wannier function of the topmost isolated valence bands (8 per formula unit). Of the functions nearest to Ru, which make up 67% of the levels near the valence top, it had the highest mean level in a first trial. Its centre is at Ru, and its spread is 2.08 Å². The functions nearest to Se make up 33%, and tuning on one of them could move the gap by a few tenths of an eV or more.", "In exact theory, taking an electron out of the highest filled level costs just that level's depth. A solid's bands are too spread out to show whether a hybrid obeys this, so it is asked of the function. In a cell of 48 atoms, with 0.13 eV added for the hole's periodic images, taking the electron out cost 0.08 eV more than the depth at a share of 3%, and 0.55 eV less than the depth at a share of 22%. A straight line through those gives the tuned share, 5.3%. An error of a tenth in the images' term would move that by 0.4 points.", "Band gap in the tuned hybrid, with spin–orbit coupling: 0.68 eV, indirect, from a point near k = (0.42, 0, 0) to Γ. The least direct gap is 0.94 eV, at Γ. Without the coupling the band gap is 0.69 eV. Here k is in the reciprocal axes of the conventional cell."]}, "run_times": {"this_calculation": ["Our DFT code, r²SCAN DFPT permittivity and Born charges with their ground state (12 atoms, 108 k-points, 108-point k-mesh for the density and further k-points of its own for the field's response): 21 s on 16 vCPUs (AMD EPYC).", "pydefect, image-charge correction: 2 s on 4 vCPUs (Intel Xeon).", "Our DFT code, PBE-based global hybrid single point, 2 runs (12 atoms, 5×5×5 k-mesh): 20 to 26 s each on 16 vCPUs (AMD EPYC).", "Our DFT code, PBE-based global hybrid single point with band energies (12 atoms, 5×5×5 k-mesh, bands at 2 k-points): 67 s on 16 vCPUs (AMD EPYC).", "Our DFT code, range-separated hybrid single point (12 atoms, 5×5×5 k-mesh): 26 s on 16 vCPUs (AMD EPYC).", "Our DFT code, r²SCAN+SOC single point with band energies (12 atoms, 54 k-points, with a search for the band edges over many further k-points): 20 s on 16 vCPUs (Intel Xeon).", "Our DFT code, PBE-based global hybrid+SOC single point (12 atoms, 5×5×5 k-mesh): 2.1 min on 32 vCPUs (AMD EPYC).", "Our DFT code, PBE-based global hybrid+SOC single point with band energies (12 atoms, 5×5×5 k-mesh, bands at 1 k-point): 2.7 min on 32 vCPUs (AMD EPYC)."]}}